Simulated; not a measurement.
{"formula": "NbPt4Zn3", "space_group": "P4/mmm", "property": "electric field gradients and quadrupole couplings", "method": {"name": "r²SCAN", "program": "dft", "known_error": "These runs use's own PAW data, which differ from the ground state's."}, "notes": ["The gradients are for atoms at rest. Vzz is the tensor's principal value of largest size. A coupling is the size of eQVzz/h, for the isotope's tabulated quadrupole moment Q (Stone, IAEA, INDC(NDS)-0833, 2021). A site's number counts its element's sites in the structure's order.", "Spin–orbit coupling is left out, which can move the gradients at and beside Pt. In our tests it moved some heavy elements' by next to nothing, and Bi's in Bi₂Se₃ by over half."], "caution": "Some of these results are doubtful; see the notes after them.", "structure": {"cell": {"a": 2.848, "c": 14.469}, "sites": [["Nb", "1a", 0, 0, 0], ["Pt", "2h", 0.5, 0.5, 0.1359], ["Pt", "2h", 0.5, 0.5, 0.3792], ["Zn", "1b", 0, 0, 0.5], ["Zn", "2g", 0, 0, 0.2599]], "relaxed_in": "r²SCAN", "starting_structure": "a calculated one from the Alexandria database"}, "values": {"sites": {"Nb": {"Vzz_1e21_V_per_m2": null}, "Pt1": {"Vzz_1e21_V_per_m2": 4.77, "asymmetry": 0.0, "Vzz_axis": "along c"}, "Pt2": {"Vzz_1e21_V_per_m2": 15.5, "asymmetry": 0.0, "Vzz_axis": "along c"}, "Zn1": {"Vzz_1e21_V_per_m2": -2.07, "asymmetry": 0.0, "isotope": "67Zn", "quadrupole_coupling_size_MHz": 6.1, "highest_NQR_line_MHz": 1.83}, "Zn2": {"Vzz_1e21_V_per_m2": -1.32, "asymmetry": 0.0, "isotope": "67Zn", "quadrupole_coupling_size_MHz": 3.89, "highest_NQR_line_MHz": 1.17}}}, "ground_state": {"method": "r²SCAN", "program": "dft", "energy_above_hull_meV_per_atom": 10, "magnetic_order": "none"}, "notes_on_the_results": {"notes": ["In 10²¹ V/m², Vzz comes out as −0.42 (asymmetry 0.00) at Nb. That isn't given as a value, since it changes much with the k-points.", "By Löwdin's projections in the DFT code, Pt1's d orbitals hold 9.05 electrons, and dxy + dx²−y² − (dxz + dyz)/2 − dz² is −0.04, with z along the axis of Vzz; Pt2's d orbitals hold 9.32 electrons, and dxy + dx²−y² − (dxz + dyz)/2 − dz² is −0.07, with z along the axis of Vzz. These counts move charge from anions to cations, so they compare only between sites with like neighbours, and to about 0.03 electron. A positive imbalance makes Vzz more positive, but uneven p orbitals, which aren't counted, often outweigh it.", "The gradient at Pt1 and Pt2 is what is left of large parts that cancel.", "At Zn1 and Zn2, a coarser mesh of k-points may change the gradient by up to a quarter, or by 0.04 × 10²¹ V/m² where it is small.", "We haven't compared a gradient at Pt1 and Pt2 with measurement, so the known error doesn't cover it."]}, "run_times": {"this_property": ["r²SCAN single point with electric field gradients (8 atoms, 3,200 k-points): 95 s on 4 vCPUs (Intel Xeon).", "r²SCAN single point with electric field gradients on a coarser k-mesh as a check (8 atoms, 1,452 k-points): 32 s on 4 vCPUs (Intel Xeon).", "r²SCAN single point (8 atoms, 864 k-points): 24 s on 4 vCPUs (AMD EPYC).", "Together these used 10 vCPU-minutes."]}}